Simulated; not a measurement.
{"formula": "Sc2Hf3Fe2", "space_group": "C2/m", "property": "magnetocrystalline anisotropy and orbital moments", "method": {"name": "r²SCAN with spin–orbit coupling, in the projected form, by second variation, summed by tetrahedra", "program": "dft", "known_error": "On 20 ferromagnetic metals in our tests, given their measured structures and orders, it had the measured easy direction for 16 and the anisotropy constant within a factor of two for 10, but another order can reverse its sign. r²SCAN has no unique form for spins that can tilt. On 60 random magnets with small cells, in the DFT code but with smearing, older PAW data and coarser k-meshes, the spin–orbit part in its multicollinear form, which we trust less, differed from the projected form's by a median of 21%, and had the other sign for 6. In the projected form, second variation came within 10% of self-consistent runs for 56 of the 58 of those that had both."}, "notes": ["With so heavy an element, second variation can be a third off a self-consistent result.", "The anisotropy is for 0 K, and includes the dipolar energy. We haven't tested the orbital moments against measurements.", "An element's sites are numbered as they come in the structure.", "The remaining notes are on the crystal's structure and ground state.", "r²SCAN puts the magnetic metals Cr, Fe and Co too low in energy beside many of their compounds, so one that has been made can seem unstable, most of all where that element is among its competing phases.", "r²SCAN can give a metal moments that are too large, or that the real one lacks, and can choose the wrong order."], "structure": {"cell": {"a": 11.033, "b": 3.334, "c": 8.21, "beta": 116.68}, "sites": [["Sc", "4i", 0.3435, 0, 0.1897], ["Hf", "2a", 0, 0, 0], ["Hf", "4i", 0.1176, 0, 0.4377], ["Fe", "4i", 0.3259, 0, 0.7613]], "relaxed_in": "r²SCAN", "starting_structure": "a calculated one from the Alexandria database"}, "values": {"anisotropy_constant_MJ_per_m3": 0.76, "anisotropy_energy_meV_per_magnetic_atom": 0.32, "easy_axis": "[102]", "hard_axis": "[1 0 −0.43]", "direction_is_clear_of_the_k_point_error": true, "orbital_moments_μB": {"spins along [102]": {"Sc": -0.003, "Hf2": -0.003, "Fe": 0.017}, "spins along b": {"Sc": -0.005, "Hf2": 0.004, "Fe": 0.018}}}, "ground_state": {"method": "r²SCAN", "program": "dft", "energy_above_hull_meV_per_atom": 111, "magnetic_order": "antiferromagnetic"}, "notes_on_the_results": {"notes": ["In the calculated order, spins are parallel out to 3.33 Å, and opposed in all of the Fe–Fe pairs at 4.07 Å and in all at 4.19 Å. The real crystal's pattern can be another.", "Spin–orbit coupling is added to the collinear state by second variation. In r²SCAN the spin moments within atomic spheres are Sc ±0.12, Hf2 ±0.03, Fe ±1.35 μB.", "The easiest direction is [102]. Spins along b cost 0.322 meV per magnetic atom more, and along [1 0 −0.43], the hardest, 1.155. The barrier between the first two is K = 0.76 MJ/m³, to within about 0.08 from the k-points and how they are summed.", "In meV per magnetic atom, the energy along b less that along [102] is made of +0.360 from spin–orbit coupling in second variation with smearing, −0.033 from removing the smearing and −0.005 from the dipolar fields between the atoms (without a sample's shape). Half the change in each element's spin–orbit energy is Sc +0.011, Hf +0.290, Fe +0.007. That splits what two elements cause together equally between them, and would add up to the first part if second order were exact.", "Orbital moments are means over a site's atoms, projected on orthogonalised (Löwdin) atomic orbitals, in second variation, and positive where parallel to the atom's spin.", "The dipolar part is summed over the spin density of the run without spin–orbit coupling. It leaves out each atom's field on itself, taking an atom to be all the points that lie nearest to it.", "In its projected form, r²SCAN sees the spin density only along the direction that is being tested, so a tilt of the spins away from that direction has no exchange field.", "The finest k-mesh has 7,776 points. The directions' energies are summed on it by tetrahedra, which have no smearing but converge more slowly with the k-mesh. The density, the spin and orbital moments and the elements' shares have a Gaussian smearing of 0.1 eV. The PAW data and the cutoff, of 561 eV, are the defaults of the DFT code."]}, "run_times": {"this_property": ["r²SCAN single point (7 atoms, 288 k-points, spin-polarised): 43 s on 8 vCPUs (Intel Xeon).", "NumPy and SciPy, dipolar sum over the spin density: 2 s on 8 vCPUs (Intel Xeon).", "r²SCAN single point with force-theorem magnetic anisotropy, continued from the converged state, 2 runs (7 atoms, 288 k-points, spin-polarised): 4.2 min (2,304-point k-mesh for the non-self-consistent bands) and 11 min (7,776-point k-mesh for the non-self-consistent bands) on 8 vCPUs (Intel Xeon).", "Together these used 2.2 vCPU-hours."]}}